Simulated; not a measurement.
{"formula": "BaMg2IrZn", "space_group": "P4/mmm", "property": "relaxed structure and formation energy", "method": {"name": "r²SCAN", "program": "dft", "known_error": "On alloys and other crystals with few anions or none in our tests, it missed measured formation enthalpies by 0.05 eV per atom and volumes by 1.5% on average. Its competing phases and elements may have used any of our builds. Put on one zero, their energies agreed within 0.13 meV per atom in nine of ten, but about one magnetic run in fifty ended in another state."}, "notes": ["A learned potential took the relaxation's first steps, and DFT finished it. No distortion of lower symmetry was looked for, except any that an order of spins or orbitals brings, so the crystal may be unstable against one.", "The values with spin–orbit coupling rest on a further run, with no atom moved. All the others leave it out.", "The hull is built from a list of measured and predicted phases of these elements, in the same method. Most of those were relaxed by a learned potential and then loosely by DFT, which in a few left the potential's cell as it was.", "In our tests the cohesive energies of 22 transition metals missed by 0.4 eV per atom on average, and a compound carries its elements' errors in proportion.", "The states at the Fermi level are averaged over about 0.1 eV.", "The formation energy is relative to bcc Ba, hcp Mg, fcc Ir and hcp Zn.", "Our list of phases has no other structure of this formula, so none was compared."], "values": {"formation_energy_eV_per_atom": -0.291, "energy_above_hull_meV_per_atom": 43, "cohesive_energy_eV_per_atom": 3.1, "band_gap_eV": 0.0, "states_at_fermi_level_per_eV_per_atom": 0.52, "unenhanced_sommerfeld_coefficient_mJ_per_K2_per_mol_of_atoms": 1.23, "density_g_per_cm3": 5.79, "volume_Å3_per_atom": 25.46, "magnetic_order": "none", "formation_energy_with_spin_orbit_eV_per_atom": -0.283, "band_gap_with_spin_orbit_eV": 0.0, "states_at_fermi_level_with_spin_orbit_per_eV_per_atom": 0.48, "dimensions_of_bonding": 3, "is_polar": false, "nearest_neighbours_Å": {"Ir–Zn": 2.5, "Mg–Ir": 2.52, "Ba–Mg": 3.55}, "neighbours": {"Ba": "8 Mg at 3.55 Å and 4 Zn at 3.57 Å [cuboctahedron]", "Mg": "2 Ir at 2.52 Å (180° apart), 4 Ba at 3.55 Å and 4 Zn at 3.55 Å", "Ir": "2 Zn at 2.50 Å and 4 Mg at 2.52 Å", "Zn": "2 Ir at 2.50 Å (180° apart), 8 Mg at 3.55 Å and 4 Ba at 3.57 Å"}, "shortest_distances_of_other_pairs_Å": {"Mg–Mg": 3.57}, "lowest_mixture_of_other_formulas": [{"formula": "Mg2IrZn", "space_group": "Cmcm", "share_of_atoms": 0.711, "formation_energy_eV_per_atom": -0.406, "structure_is_by_analogy": true}, {"formula": "Ba6Ir", "space_group": "Pnma", "share_of_atoms": 0.156, "formation_energy_eV_per_atom": -0.181, "structure_is_from": "Alexandria"}, {"formula": "BaMg2", "space_group": "P6_3/mmc", "share_of_atoms": 0.067, "formation_energy_eV_per_atom": -0.097, "structure_is_from": "the Materials Project"}, {"formula": "Ba2Zn", "space_group": "I4/mmm", "share_of_atoms": 0.067, "formation_energy_eV_per_atom": -0.149, "structure_is_from": "the Materials Project"}], "energy_above_that_mixture_meV_per_atom": 43}, "structure": {"cell": {"a": 5.049, "c": 4.993}, "sites": [["Ba", "1a", 0, 0, 0], ["Mg", "2e", 0, 0.5, 0.5], ["Ir", "1d", 0.5, 0.5, 0.5], ["Zn", "1c", 0.5, 0.5, 0]], "relaxed_in": "r²SCAN", "before_relaxation": {"source": "a calculated one from the Alexandria database", "space_group": "P4/mmm", "cell": {"a": 5.081, "c": 5.051}, "sites": [["Ba", "1a", 0, 0, 0], ["Mg", "2e", 0, 0.5, 0.5], ["Ir", "1d", 0.5, 0.5, 0.5], ["Zn", "1c", 0.5, 0.5, 0]]}}, "notes_on_the_results": {"notes": ["No lower state came from starting with parallel spins."]}, "run_times": {"relaxation_and_ground_state": ["The learned potential PET-MAD, first guess at the structure, which DFT may not use (5 atoms): 17 s on 4 vCPUs (AMD EPYC).", "r²SCAN single point, 5 runs (5 atoms): from 6 s (250 k-points, light settings) to 10 s (5×5×5 k-mesh, spin-polarised) on 4 vCPUs (AMD EPYC), summing to 41 s.", "r²SCAN relaxation, 2 runs (5 atoms): 13 s (288 k-points, 5 steps) and 13 s (686 k-points, 3 steps) on 4 vCPUs (AMD EPYC).", "r²SCAN single point with band energies (5 atoms, 360 k-points, bands at 165 k-points): 11 s on 4 vCPUs (AMD EPYC).", "r²SCAN single point with density of states (5 atoms, 128 k-points, 1,024-point k-mesh for the density of states): 13 s on 4 vCPUs (AMD EPYC).", "r²SCAN+SOC single point with density of states (5 atoms, 128 k-points, 1,024-point k-mesh for the density of states): 15 s on 16 vCPUs (AMD EPYC).", "Together these used 11 vCPU-minutes."]}}